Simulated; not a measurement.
{"formula": "KTh2V3O12", "space_group": "C2/c", "property": "orbital make-up of the electronic states", "method": {"name": "r²SCAN, with Löwdin's projections of the states", "program": "our DFT code", "known_error": "In our tests on 61 crystals, our DFT code and VASP agreed within 0.05 eV on a centre and 1 point on a share nine times in ten, but another choice of orbitals often changes a share by 10 to 60% of itself, and typically moves a centre by 0.1 eV, or by 0.3 for an early metal's d and 0.7 for a metal's p."}, "notes": ["Our DFT code projects the states on free atoms' orbitals, made orthogonal by Löwdin's method, and our own script averages over energy, so counts and shares are approximate.", "A shell's centre is the mean energy of the middle 80% of its filled states, over all its element's atoms, and its marks are the means around their 10% and 90% points. Its count includes its share of the bonds, so a formally empty shell has one too.", "What a shell has below the lowest energy that is counted, as in the 2s bands of N, O and F, is left out, so its count can be short.", "Energies are from the valence-band top, and states are counted down to −12 eV, or −17 for K 3p. A shell may have gaps between its marks, so its centre is a mean and needn't be a level. Weight in a distant band can pull a mark far out, and the centre too.", "The shares of the highest filled and the lowest empty state are means over any states that are degenerate with them. Those within 0.3 eV can differ, since a flatter band nearby can outweigh that state.", "In reality the 5f states of Th are much changed by spin–orbit coupling and by correlation, which are left out, so their figures are only a rough guide.", "The rest of the states lies in shells that aren't named, such as most elements' outer s, or in no orbital, as between the atoms. Most metals' empty p shells aren't projected on, so their neighbours' counts and shares take in part of that weight.", "The d shell of Th is wide enough to take in part of the neighbours' states, so its weight in the filled states can be too high.", "The f shell of Th is empty in the free atom, so its count is mixed in from other states, and its weight in the filled states depends much on the projection.", "r²SCAN puts the empty f levels of Th too low, so their share of the lowest empty states can be too high.", "These states are calculated without spin–orbit coupling, which would split Th 5f and Th 6d.", "The remaining notes are on the crystal's structure and ground state.", "In a chromate or an alkali metal's vanadate, the gap in r²SCAN can be too wide, as four were by 15 to 23% in our tests."], "values": {"filled_shells": {"K 3p": {"electrons_per_atom": 6.0, "centre_eV": -10.93, "lower_mark_eV": -11.0, "upper_mark_eV": -10.9}, "Th 6d": {"electrons_per_atom": 1.3, "centre_eV": -3.06, "lower_mark_eV": -4.0, "upper_mark_eV": -1.3}, "Th 5f": {"electrons_per_atom": 0.6, "centre_eV": -1.93, "lower_mark_eV": -3.3, "upper_mark_eV": -0.7}, "V 3d": {"electrons_per_atom": 2.9, "centre_eV": -3.0, "lower_mark_eV": -3.9, "upper_mark_eV": -1.8}, "O 2p": {"electrons_per_atom": 4.7, "centre_eV": -1.97, "lower_mark_eV": -3.7, "upper_mark_eV": -0.4}}, "shares_within_0.3_eV_of_the_valence_band_top_percent": {"O 2p": 96, "Th 5f": 1, "V 3d": 1, "Th 6d": 1, "the rest": 2}, "shares_within_0.3_eV_of_the_conduction_band_bottom_percent": {"V 3d": 68, "O 2p": 20, "Th 5f": 6, "Th 6d": 3, "the rest": 3}, "shares_of_the_highest_filled_state_percent": {"O 2p": 98, "the rest": 1}, "shares_of_the_lowest_empty_state_percent": {"V 3d": 69, "O 2p": 17, "Th 5f": 6, "Th 6d": 4, "the rest": 3}}, "structure": {"cell": {"a": 18.538, "b": 7.121, "c": 8.12, "beta": 101.02}, "sites": [["K", "4e", 0, 0.118, 0.25], ["Th", "8f", 0.1537, 0.4074, 0.0356], ["V", "4e", 0, 0.6096, 0.25], ["V", "8f", 0.1894, 0.0821, 0.6843], ["O", "8f", 0.0313, 0.2636, 0.9253], ["O", "8f", 0.076, 0.4725, 0.2454], ["O", "8f", 0.1391, 0.1168, 0.1662], ["O", "8f", 0.1497, 0.2621, 0.5628], ["O", "8f", 0.2039, 0.1498, 0.8906], ["O", "8f", 0.2195, 0.4624, 0.324]], "relaxed_in": "r²SCAN", "starting_structure": "a calculated one from the Materials Project"}, "ground_state": {"method": "r²SCAN", "program": "our DFT code", "energy_above_hull_meV_per_atom": 0, "magnetic_order": "none"}, "notes_on_the_results": {"notes": ["The highest energy at which K 3p holds most of the states is −10.86 eV, and the next band begins 6.70 eV above that."]}, "run_times": {"this_property": ["Our DFT code, r²SCAN single point with density of states (36 atoms, 4×4×4 k-mesh, 567-point k-mesh for the density of states): 2.3 min on 16 vCPUs (AMD EPYC)."]}}